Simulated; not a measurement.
{"property": "adsorption energy", "adsorbate": "MoCl5", "adsorbate_name": "molybdenum pentachloride", "adsorbate_formula": "Cl5Mo", "surface": "bare β-Ga₂O₃(010)", "series": ["Adsorption of compounds of Mo on bare β-Ga₂O₃(010), changing the ligands", "Adsorption of the compounds MCl5 on bare β-Ga₂O₃(010), changing the central atom M", "Adsorption of MoCl5 on bare oxides, changing the oxide", "Adsorption of MoCl5 on β-Ga₂O₃(010), changing how the surface is ended"], "definition": "The energy of the slab with one adsorbate, less those of the relaxed clean slab and the free adsorbate, so that a negative one means binding. It has no zero-point, thermal or spin–orbit term.", "method": "Plane-wave PAW DFT, with a dipole correction and Gaussian smearing of 0.01 eV, extrapolated to none. r²SCAN+rVV10 relaxed the slabs at a cutoff of 570 eV with the Γ point. rev-vdW-DF2, RPBE-D3 and HSE06-D3 are self-consistent single points on those structures, at 510 eV. D3 is the dftd3 library's, with zero damping for RPBE and Becke–Johnson damping for HSE06. The free adsorbate is in a box, at Γ. The DFT code's cutoffs are the middle of a smooth edge, and its single points have its search for lower electronic states. Its runs with the adsorbate are spin-polarised, with the total moment held. This state may have a partly filled band, so it and the clean slab also had single points with a Γ-centred 3×3 mesh. Those move its energy in r²SCAN+rVV10 only by 0.03 eV (1% of the first value), and the first mesh's values are kept.", "slab": "The slab was cut from the bulk crystal, with 6 planes, of which the lowest 2 are held. Its back is bare and relaxed. Its cell has 48 Ga and 72 O, and one adsorbate on one side, which is 0.73 per nm².", "search": "The learned potential PET-MAD with D3 and another learned potential proposed poses from 208 starts and 48 further moves. DFT took a few steps in 13 trials, and went on to relax 4. The search was for the whole molecule, and didn't look for its reactions, whose products may lie much lower. Starts were put in contact, so a barrier may lie between the gas and a structure here.", "known_errors": "Against 25 measured energies of small molecules on bare MgO, TiO₂ and ZnO, r²SCAN+rVV10 passed our check. It missed them by 0.12 eV on average (20% of their mean), always binding too strongly, and changes between like cases by 0.08 eV (23%). The other methods' errors in the energies were 9% in rev-vdW-DF2, 17% in RPBE-D3, 24% in HSE06-D3 and 19% in ωB97M-V. None of those adsorbates had Cl or Mo, so this case counts as unchecked. In 76 adsorptions of molecules on silicon and, less often, its oxide and nitride, mostly weak ones, the mean differences from our values corrected to CCSD(T) were 8% (0.05 eV) for r²SCAN+rVV10, 10% for rev-vdW-DF2, 12% for ωB97M-V, 15% for RPBE-D3 and 17% for HSE06-D3. In 70 random cases, two searches that were at least as thorough as this one differed by over 0.05 eV in five (by up to 1.2 eV, or about 50%), and in a sixth only one of them found a minimum with the molecule whole. So a lower structure is missed in a few per cent or more. In 25 cases, 1.3 to 2 times the area moved the energy by 0.02 eV on average (1%), and 0.19 at most. In 27 cases on nine crystalline faces, a slab half as thick again moved it by 0.01 eV on average (1%) and 0.08 at most, but on rutile TiO₂(110) the thickness moved it by up to 0.3 eV (12%).", "notes": ["The energies here count from a higher, metastable form."], "doubts": ["Some of these results are doubtful; see the notes after them."], "adsorption_energy_eV": {"r²SCAN+rVV10": -3.86, "rev-vdW-DF2": -3.27, "RPBE-D3": -3.29, "HSE06-D3": -4.02}, "agreement": "The 4 functionals agree on the sign. They span 0.75 eV, or 19% of r²SCAN+rVV10's value.", "lower_product_from_another_start": {"about": "So in r²SCAN+rVV10 the whole adsorbate is at best metastable. The barrier to this wasn't calculated and may be high, and other products may lie lower.", "binding": "It is split into Cl3Mo (bonded to the surface's O) and 2 × Cl (bonded to the surface's Ga). Within the adsorbate 2 Mo–Cl bonds opened. Within the slab 2 Ga–O bonds opened and 1 Ga–O bond formed.", "energy_from_the_same_zero_eV": {"r²SCAN+rVV10": -5.27, "rev-vdW-DF2": -4.57, "RPBE-D3": -4.66, "HSE06-D3": -5.59}}, "in_r²SCAN+rVV10": {"geometry": {"about": "A bond here is a distance within 0.4 Å of the sum of two covalent radii, or 0.3 Å with H.", "binding": "Its Mo is bonded to 1 O of the surface; 2 of its Cl are each bonded to 1 Ga of the surface. Within the slab 1 Ga–O bond opened.", "bonds_to_the_surface": {"adsorbate Mo (which had bonds to 5 Cl) to surface O (which had bonds to 2 Ga)": {"ang": [1.8], "bond_index_ICOBI": [1.25]}, "adsorbate Cl (which had bonds to 1 Mo) to surface Ga (which had bonds to 3 O)": {"ang": [2.2, 2.31], "bond_index_ICOBI": [0.75, 0.6]}}, "height_of_its_lowest_Cl_over_the_outermost_O_ang": 1.82, "its_most_changed_bonds_free_and_adsorbed_ang": {"Mo–Cl": [[2.222, 2.623], [2.307, 2.683], [2.235, 2.298], [2.235, 2.268]]}, "largest_move_in_the_slab_but_for_H_ang": {"Ga": 0.63}, "shortest_distance_to_its_periodic_images_ang": 8.05}, "parts_of_the_energy_eV": {"straining_the_slab": 2.56, "straining_the_adsorbate": 2.36, "joining_the_two_in_those_shapes": -8.78}, "rVV10's_term_within_the_whole_eV": -0.62, "bader_charges_e": {"net_on_the_adsorbate's_atoms": -0.22, "at_its_closest_bonds_before_and_after": {"adsorbate Mo (which had bonds to 5 Cl)": [2.08, 2.21], "surface O (which had bonds to 2 Ga)": [-1.24, -1.05], "adsorbate Cl (which had bonds to 1 Mo)": [-0.46, -0.54], "surface Ga (which had bonds to 3 O)": [1.85, 1.88]}}, "dipole_of_the_free_adsorbate_debye": 0.6, "shift_of_the_vacuum_level_on_adsorption_eV": -0.05, "moments_muB": {"free_adsorbate": 1.0, "clean_slab": 0.0, "slab_with_the_adsorbate": 1.0, "of_which_on_the_adsorbate_by_hirshfeld": 1.03}, "vibrations": {"about": "Harmonic and unscaled. The slab is fixed but for atoms bonded to the adsorbate (unless 6.5 or more times as heavy as their partner), so some modes are partly the slab's. The zero-point change is with all of it fixed. The adsorbed list has only modes with over 12% of their kinetic energy on the adsorbate, so it may lack the Mo–O stretching against the surface, in which mostly the slab's lighter atom moves. Modes against the surface are rough, and those under 100 cm⁻¹ aren't listed.", "free_per_cm": [442, 415, 394, 383, 321, 184, 177, 175, 147, 123], "adsorbed_per_cm": [739, 443, 402, 387, 366, 362, 354, 335, 309, 279, 274, 244, 210, 189, 178, 176, 149, 148, 140, 131, 122, 110], "change_of_zero_point_energy_on_adsorption_eV": 0.04}, "other_relaxed_structures": [{"binding": "Its Mo is bonded to 2 O of the surface; 2 of its Cl are each bonded to 1 Ga of the surface; 1 of its Cl is bonded to 2 Ga of the surface.", "closest_bonds": ["adsorbate Mo (which had bonds to 5 Cl) to surface O (which had bonds to 2 Ga), 1.92 Å", "adsorbate Mo (which had bonds to 5 Cl) to surface O (which had bonds to 3 Ga), 2.15 Å"], "energy_from_the_same_zero_eV": -3.81}], "structure": {"about": "In Å, from the slab's nearest atom, with z along the outward normal.", "cell_ang": [[11.595, 0.0, 0.0], [-2.913, 11.854, 0.0], [0.0, 0.0, 29.0]], "adsorbate": ["Mo 0.27 0.25 1.76", "Cl -1.37 1.85 1.94", "Cl 1.87 1.85 1.97", "Cl -1.61 -1.68 1.73", "Cl 1.94 -1.76 1.55", "Cl 0.24 -0.36 3.95"], "nearest_atoms_of_the_slab": ["O 0.00 0.00 0.00", "Ga -1.73 -0.90 -0.33", "Ga 1.48 -3.07 -0.30", "Ga 2.90 2.25 -0.64", "O 2.78 0.36 -0.43", "Ga -2.84 2.19 -0.63", "O 2.96 -4.15 -0.36", "O -3.01 0.34 -0.40", "O 2.89 3.99 -0.26", "O -0.07 -3.89 -0.27", "O 1.50 -1.89 -1.77", "O -2.93 3.93 -0.26", "Ga 4.34 -0.54 -0.56", "O -2.79 -4.20 -0.26", "O 0.01 4.16 -0.25", "O -1.47 -1.88 -1.81", "O 1.44 1.95 -1.85", "Ga 1.49 0.00 -1.90"]}}, "orbital_levels_from_the_vacuum_eV": {"about": "A thin slab's edges differ from a thick crystal's, and may be those of either face. An empty level within 1.2 eV of the vacuum is left out.", "r²SCAN+rVV10": {"clean_slab_over_the_whole_zone": {"highest_filled": -6.41, "lowest_empty": -4.49}, "free_adsorbate": {"highest_filled": -6.44, "lowest_empty": -5.95}, "with_the_adsorbate_on_the_mesh": {"highest_filled": -6.3, "lowest_empty": -6.02, "shares_of_those_on_the_adsorbate": [0.0, 0.81]}}, "HSE06": {"clean_slab_over_the_whole_zone": {"highest_filled": -7.19, "lowest_empty": -4.08}, "free_adsorbate": {"highest_filled": -7.36, "lowest_empty": -5.7}, "with_the_adsorbate_on_the_mesh": {"highest_filled": -7.08, "lowest_empty": -5.71, "shares_of_those_on_the_adsorbate": [0.0, 0.82]}}}, "notes_on_the_results": {"doubts": ["It counts as whole, but has 1 Mo–Cl bond stretched by over 18%, and so has gone part of the way to a reaction.", "With the adsorbate the slab has little or no gap in r²SCAN+rVV10, so the energy may depend more than usual on the cell, the mesh and the functional."]}, "runs_below": "They are those on the slab with its adsorbate, and any that ran out of memory. The references' had like inputs, and are left out with their warnings. The first steps were stopped after six on purpose, which the DFT code can call a failure.", "run_times": ["relaxations with a learned potential, and not DFT (126 atoms): 28 s on one shared H100.", "search for poses with the learned potential PET-MAD-S 1.6.0 and D3 (126 atoms): 1,247 s on 16 vCPUs (AMD EPYC).", "r²SCAN+rVV10 first steps from several poses in the DFT code, 4 runs (126 atoms): 507 to 1,369 s each on 8 vCPUs (AMD EPYC, Intel Xeon).", "r²SCAN+rVV10 relaxation, 2 runs (126 atoms): 372 to 605 s each on 8 vCPUs (AMD EPYC).", "r²SCAN+rVV10 forces at displaced structures, for vibrations, in the DFT code (126 atoms): 8,018 s on 8 vCPUs (Intel Xeon).", "r²SCAN+rVV10 single point, 3 runs (126 atoms): 330 to 837 s each on 8 vCPUs (Intel Xeon).", "rev-vdW-DF2 and RPBE single points, 2 runs (126 atoms): 547 to 1,099 s each on 8 vCPUs (Intel Xeon).", "HSE06 single point, 2 runs (126 atoms): 1,058 to 1,454 s each on 16 vCPUs (Intel Xeon).", "ωB97M-V single point (126 atoms): 9,711 s on 16 vCPUs (Intel Xeon).", "r²SCAN+rVV10 single point (126 atoms): 394 s on 32 vCPUs (AMD EPYC)."]}